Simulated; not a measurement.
{"formula": "ZnSeO3", "space_group": "Pbca", "property": "electronic permittivity and Born charges", "method": {"name": "HSE06 perturbation theory, with the ions held, on the structure from r²SCAN", "program": "dft", "known_error": "In our tests of HSE06 on 19 crystals without moments, the electronic permittivity was typically 2% from the measured one, and at worst 35% too low."}, "notes": ["The indices and the reflectance, at normal incidence, hold well below the gap and above the vibrations, and the polarisability is by Clausius and Mossotti's relation. A single permittivity is a mean over directions, and the single index and the reflectance follow from the mean electronic permittivity. The principal indices are listed lowest first, and the birefringence is their spread.", "Tensors have x along a and y in the plane of a and b, and a Born tensor is that of the atom at its site's listed position, with a row for each direction of the field. An element's sites are numbered in the structure's order.", "The structure's stability wasn't tested in HSE06.", "The remaining notes are on the crystal's structure and ground state.", "The gap in r²SCAN is typically 20 to 30% too narrow, by our tests."], "caution": "The crystal's structure or ground state is in some doubt; see the notes after the results.", "structure": {"cell": {"a": 6.222, "b": 11.983, "c": 7.246}, "sites": [["Zn", "8c", 0.1344, 0.0953, 0.1083], ["Se", "8c", 0.1098, 0.1425, 0.5439], ["O", "8c", 0.0185, 0.5933, 0.153], ["O", "8c", 0.1585, 0.5654, 0.5292], ["O", "8c", 0.1996, 0.233, 0.9666]], "relaxed_in": "r²SCAN", "starting_structure": "a measured one from the Crystallography Open Database"}, "values": {"electronic_permittivity": 3.31, "refractive_index": 1.82, "principal_refractive_indices": [1.717, 1.851, 1.882], "birefringence": 0.165, "reflectance_below_the_gap": 0.084, "electronic_polarisability_Å3_per_formula_unit": 7.01, "electronic_permittivity_tensor": [[3.42, 0, 0], [0, 3.54, 0], [0, 0, 2.95]], "born_charges_e": [{"site": "Zn", "mean": 2.42, "tensor": [[2.59, -0.04, 0.25], [0.02, 2.54, -0.08], [-0.23, 0.03, 2.12]]}, {"site": "Se", "mean": 2.77, "tensor": [[2.94, 0, 0.52], [-0.37, 3.45, 0.1], [0.6, 0.24, 1.91]]}, {"site": "O1", "mean": -1.75, "tensor": [[-1.81, 0.41, -0.68], [0.16, -1.36, 0.47], [-0.03, 0.19, -2.08]]}, {"site": "O2", "mean": -1.81, "tensor": [[-2.41, -0.59, -0.42], [-0.89, -2.03, 0.01], [0.19, 0.37, -1.0]]}, {"site": "O3", "mean": -1.62, "tensor": [[-1.32, 0.39, 0.17], [0.57, -2.6, -0.35], [-0.01, 0.27, -0.95]]}]}, "ground_state": {"method": "r²SCAN", "program": "dft", "energy_above_hull_meV_per_atom": 0, "magnetic_order": "none"}, "notes_on_the_results": {"notes": ["The remaining notes are on the crystal's structure and ground state.", "Only estimates put some other structures of this formula higher, so one may still be lower. They rest partly on a stored DFT result in the DFT code's r²SCAN+rVV10, shifted by a fit to the scale of the DFT code's r²SCAN, and partly on a structure that a learned potential relaxed, and DFT didn't."]}, "run_times": {"this_property": ["HSE06 single point (40 atoms, 4 k-points): 23 s on 16 vCPUs (AMD EPYC).", "HSE06 DFPT permittivity and Born charges with their ground state (40 atoms, 4 k-points, further k-points of its own for the field's response): 2.2 min on 16 vCPUs (AMD EPYC).", "Together these used 41 vCPU-minutes."]}}